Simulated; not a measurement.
{"formula": "CaAu4Si2", "space_group": "Cmmm", "property": "Mössbauer parameters", "of": {"nucleus": "197Au"}, "method": {"name": "r²SCAN", "program": "dft", "known_error": "Those of linear gold(I) were 11 to 38% too small, and those of square-planar gold(III) up to 1.9 mm/s off, most of all where the measured one is near zero."}, "notes": ["Spin–orbit coupling is left out, which can move the gradients at and beside Au. In our tests it moved some heavy elements' by next to nothing, and Bi's in Bi₂Se₃ by over half."], "structure": {"cell": {"a": 4.378, "b": 13.425, "c": 4.427}, "sites": [["Ca", "2a", 0, 0, 0], ["Au", "4i", 0, 0.3294, 0], ["Au", "4j", 0, 0.174, 0.5], ["Si", "4j", 0, 0.4118, 0.5]], "relaxed_in": "r²SCAN", "starting_structure": "a calculated one, made by putting other elements into a structure from the Materials Project or the Crystallography Open Database and relaxing it with the learned potential PET-OMat"}, "values": {"sites": {"Au1": {"isomer_shift_mm_per_s": null, "quadrupole_splitting_mm_per_s": -1.22, "Vzz_1e21_V_per_m2": -11.2, "asymmetry": 0.41, "Vzz_axis": "along c"}, "Au2": {"isomer_shift_mm_per_s": null, "quadrupole_splitting_mm_per_s": -1.28, "Vzz_1e21_V_per_m2": -11.8, "asymmetry": 0.39, "Vzz_axis": "along a"}}}, "ground_state": {"method": "r²SCAN", "program": "dft", "energy_above_hull_meV_per_atom": 0, "magnetic_order": "none"}, "notes_on_the_results": {"notes": ["The parameters are for atoms at rest. Velocities are for the γ ray of 77.3 keV. The splitting has the sign of eQVzz, for the ground level's tabulated quadrupole moment Q of +547 mb (Stone, IAEA, INDC(NDS)-0833, 2021). A site's number counts its element's sites in the structure's order.", "At Au1 the isomer shift comes out as +2.29 mm/s.", "At Au2 the isomer shift comes out as +2.09 mm/s.", "By Löwdin's projections in the DFT code, Au1's d orbitals hold 9.68 electrons, and dxy + dx²−y² − (dxz + dyz)/2 − dz² is +0.09, with z along the axis of Vzz; Au2's d orbitals hold 9.66 electrons, and dxy + dx²−y² − (dxz + dyz)/2 − dz² is +0.08, with z along the axis of Vzz. These counts move charge from anions to cations, so they compare only between sites with like neighbours, and to about 0.03 electron. A positive imbalance makes Vzz more positive, but uneven p orbitals, which aren't counted, often outweigh it.", "The isomer shift is against a source in Pt, from the density at the nucleus by a straight line that is fitted to the measured shifts of 12 sites. It misses those by nearly a fifth of their range, so the shift isn't given as a value."]}, "run_times": {"this_property": ["r²SCAN single point with electric field gradients (7 atoms, 3,300 k-points): 2.6 min on 4 vCPUs (Intel Xeon).", "r²SCAN single point with electric field gradients on a coarser k-mesh as a check (7 atoms, 1,536 k-points): 44 s on 4 vCPUs (Intel Xeon).", "r²SCAN single point (7 atoms, 672 k-points): 31 s on 4 vCPUs (AMD EPYC).", "Together these used 15 vCPU-minutes."]}}